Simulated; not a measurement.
{"formula": "Na3Ag3CuF8", "space_group": "C2/m", "property": "effective masses", "method": {"name": "r²SCAN without spin–orbit coupling or phonons, as the bare bands' conductivity masses, averaged over each edge's carriers at 300 K", "program": "The DFT code and BoltzTraP2 26.3.1"}, "notes": ["A carrier's mass is the harmonic mean over directions.", "The distance to the next band is the least at one k-point, among the states within 0.1 eV of the edge.", "A density-of-states mass is that of one band with both spins which would hold as many carriers.", "The moments are held in their order, which a real crystal may have lost at 300 K. Another order, even of nearly the same energy, can halve or double a heavy mass.", "Values are capped at 50 mₑ. A heavier mass is only rough, and the interpolation's noise can make it far too light.", "Coordinates of k are in the reciprocal axes of the conventional cell.", "The remaining notes are on the crystal's structure and ground state.", "r²SCAN can choose the wrong magnetic order, or give one to a crystal that really has none."], "caution": "Some of these results are doubtful; see the notes after them.", "values": {"electron_mass_mₑ": 11, "electron_masses_by_direction_mₑ": {"along c": 6.2, "along b": 8.9, "normal to the bc plane": "over 50"}, "electron_density_of_states_mass_mₑ": 8.1, "effective_density_of_conduction_states_at_300_K_per_cm3": 5.7e+20, "conduction_bottom_at": "near k = (0.04, 0.47, −0.5)", "distance_to_the_next_conduction_band_of_its_spin_eV": 0.81, "distance_to_the_conduction_bottom_of_the_other_spin_eV": 0.47, "hole_mass_mₑ": 20, "hole_masses_by_direction_mₑ": {"at 21° from the normal to the ab plane": 10, "along b": 33, "along [10−1]": "over 50"}, "hole_density_of_states_mass_mₑ": 8.9, "effective_density_of_valence_states_at_300_K_per_cm3": 6.6e+20, "valence_top_at": "Γ", "distance_to_the_next_valence_band_of_its_spin_eV": 0.14, "distance_to_the_valence_top_of_the_other_spin_eV": 0.2}, "structure": {"cell": {"a": 11.305, "b": 6.442, "c": 6.766, "beta": 121.35}, "sites": [["Na", "2a", 0, 0, 0], ["Na", "4e", 0.25, 0.25, 0], ["Ag", "2d", 0, 0.5, 0.5], ["Ag", "4f", 0.25, 0.25, 0.5], ["Cu", "2b", 0, 0.5, 0], ["F", "4i", 0.2345, 0, 0.2137], ["F", "4i", 0.2628, 0, 0.7704], ["F", "8j", 0.0138, 0.2883, 0.8121]], "relaxed_in": "r²SCAN", "starting_structure": "a calculated one from the Alexandria database"}, "ground_state": {"method": "r²SCAN", "program": "dft", "energy_above_hull_meV_per_atom": 30, "magnetic_order": "ferromagnetic", "kind_of_order_is_decided_in_this_method": false}, "notes_on_the_results": {"notes": ["Electrons, whose edge lies at a point near k = (0.04, 0.47, −0.5): 6.23 mₑ along c, 8.93 along b and 600 normal to the bc plane, with a harmonic mean of 10.9. Their density-of-states mass, that of one band with both spins which would hold as many carriers as all their valleys do, is 8.05 mₑ. At the edge's own wavevector, the next band of its spin lies 2.13 eV higher. Among the states within 0.1 eV of the edge, that vertical distance falls to about 0.81 eV. The other spin's edge lies about 0.47 eV higher.", "Holes, whose edge lies at Γ: 10.0 mₑ at 21° from the normal to the ab plane, 32.8 along b and 53 along [10−1], with a harmonic mean of 20.1. Their density-of-states mass, that of one band with both spins which would hold as many carriers as all their valleys do, is 8.87 mₑ. At the edge's own wavevector, the next band of its spin lies 0.25 eV lower. Among the states within 0.1 eV of the edge, that vertical distance falls to about 0.14 eV. The other spin's edge lies about 0.20 eV lower.", "HSE06 puts the conduction bottom at Γ, so the electrons' masses may differ from these.", "The gap of these bands, 1.38 eV, is well under HSE06's, 3.50, but HSE06 can overstate the gaps of such compounds, so either may be the nearer.", "The remaining notes are on the crystal's structure and ground state.", "The magnetic order is undecided, since the lowest states are too close to rank with confidence.", "The gap depends on the order: in r²SCAN and on the same k-points, another state, with opposed spins and no net moment, has a gap that is 0.10 eV wider.", "Without a U, the gap in r²SCAN of a compound with moments on an open d shell can be several times too narrow."], "on_the_method": {"known_error": "We have no test on magnets or on bands as narrow as its electrons' and holes', whose masses depend strongly on the functional, and whose real carriers often hop as small polarons."}}, "run_times": {"this_property": ["r²SCAN single point with band energies, 5 runs (15 atoms, 6×6×6 k-mesh, spin-polarised): from 23 s (bands at 1 k-point) to 75 s (bands at 320 k-points) on 16 vCPUs (Intel Xeon), summing to 3.8 min.", "BoltzTraP2, band interpolation and Boltzmann transport (15 atoms, 8 bands, 203 irreducible k-points): 4 s on 4 vCPUs (AMD EPYC).", "Together these used 61 vCPU-minutes."]}}